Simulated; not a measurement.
{"formula": "Nd3Ni13B2", "space_group": "P6/mmm", "property": "sound speeds, the Debye temperature, and rough estimates of the thermal conductivity", "method": {"name": "Christoffel's equation for sound, starting from the crystal as relaxed in LAK", "program": "VASP 6.6.1", "in_general": "The elastic constants, from strained cells in the ground state's own method, give the speeds and the Debye temperature. Cahill's model gives the conductivity of a glass, and Slack's formula a rough one for the crystal, with no scattering calculated and the anharmonicity guessed from Poisson's ratio. In our test on 51 measured crystals, with r²SCAN's elastic constants, Slack's was typically off by a factor of 2.6, either way. The ground state's own program gives the stresses. Our own scripts fit the elastic constants to them, and apply the published formulas.", "caveats": ["Our PAW files hold the 4f electrons of Nd in the core, as those of a trivalent ion, so its 4f moments and levels are left out unless a method treats that shell by name."]}, "values": {"longitudinal_sound_speed_of_a_polycrystal_in_km/s": null, "shear_sound_speed_of_a_polycrystal_in_km/s": null, "Debye_mean_of_the_sound_speeds_in_km/s": null, "highest_sound_speed_in_any_direction_in_km/s": null, "lowest_sound_speed_in_any_direction_in_km/s": null, "acoustic_impedance_of_a_polycrystal_in_MRayl": null, "Debye_temperature_from_the_elastic_constants_in_K": null, "least_lattice_thermal_conductivity_at_300_K_by_Cahill's_model_in_W/(m_K)": null, "lattice_thermal_conductivity_at_300_K_by_Slack's_formula_in_W/(m_K)": null}, "structure": {"cell": {"a": 5.135, "c": 10.938}, "sites": [["Nd", "1a", 0, 0, 0], ["Nd", "2e", 0, 0, 0.3252], ["Ni", "3g", 0.5, 0, 0.5], ["Ni", "4h", "1/3", "2/3", 0.3194], ["Ni", "6i", 0.5, 0, 0.1302], ["B", "2c", "1/3", "2/3", 0]], "relaxed_in": "LAK", "starting_structure": "a measured one from the Crystallography Open Database"}, "notes_on_the_results": {"notes": ["Sound, from the elastic constants by VASP's LAK: not settled, since a strained cell's calculation failed."]}, "run_times": {"this_calculation": ["The learned potential PET-OMat, finite-difference Hessian to precondition DFT's relaxation, 4 runs (36 atoms): 11 to 13 s each on 4 vCPUs (Intel Xeon), summing to 48 s.", "VASP, LAK relaxation in a fixed cell for the elastic constants, unfinished (36 atoms, 243 k-points, spin-polarised): 5.0 h on 32 vCPUs (AMD EPYC).", "Together these used 160 vCPU-hours."]}}